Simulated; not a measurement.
{"formula": "MnAlGe", "space_group": "Pnma", "property": "Bader charges", "method": {"name": "r²SCAN, with Bader's analysis of the density", "program": "our DFT code", "known_error": "In our tests on over 100 crystals, our DFT code's and VASP's mean charges of an element differed by 0.01 e in the median, and by about 0.3 e at most, in perchlorates, where our DFT code's match a calculation with all the electrons."}, "notes": ["A Bader charge is not an oxidation state: in a salt it's usually smaller, and in an alloy it also counts how the atoms share the space.", "Our own script averages the atoms' charges, and gives any maximum of the density on a bond between two like atoms of a non-metal or metalloid to those atoms.", "Electrons between the atoms, as in an electride, count as an atom's unless the density has a maximum there.", "The remaining notes are on the crystal's structure and ground state.", "r²SCAN can give a metal moments that are too large, or that the real one lacks, and can choose the wrong order.", "r²SCAN's large moments on Mn made several metals' volumes over 5% too large in our tests."], "caution": "The crystal's structure or ground state is in some doubt; see the notes after the results.", "values": {"mean_charges_e": {"Mn": 0.04, "Al": 0.95, "Ge": -0.99}, "mean_basin_volumes_Å3": {"Mn": 13.6, "Al": 10.5, "Ge": 19.3}}, "structure": {"cell": {"a": 5.808, "b": 3.643, "c": 8.214}, "sites": [["Mn", "4c", 0.1203, 0.25, 0.2448], ["Al", "4c", 0.1298, 0.25, 0.5813], ["Ge", "4c", 0.1421, 0.25, 0.9018]], "relaxed_in": "r²SCAN", "starting_structure": "a calculated one from the Alexandria database"}, "ground_state": {"method": "r²SCAN", "program": "our DFT code", "energy_above_hull_meV_per_atom": 136, "magnetic_order": "antiferromagnetic"}, "notes_on_the_results": {"notes": ["The remaining notes are on the crystal's structure and ground state.", "Another structure of this formula, a measured one (COD 9008318) in space group P4/nmm, lies 117 meV per atom below the crystal."]}, "run_times": {"this_property": ["Our DFT code, r²SCAN single point with Bader charges (12 atoms, 490 k-points, spin-polarised): 45 s on 16 vCPUs (AMD EPYC)."]}}